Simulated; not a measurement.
{"formula": "MnB2S4O16", "space_group": "P2_1/c", "property": "phonon spectrum", "method": {"name": "harmonic phonons by finite displacements in r²SCAN+U", "program": "The DFT code for the forces and phonopy 4.13 for the interpolation, with our own scripts for the force constants and sums", "known_error": "In our tests of r²SCAN on magnetic insulators, mostly with a U, the highest optical frequency at Γ, without any longitudinal shift, was typically 1% from the measured one and at worst 35% (17 crystals), and the entropy, which lacks the spins' part, up to 22% too low (4)."}, "notes": ["The force constants are from frozen waves at 8 distinct wavevectors, on a superlattice that is at least 15 Å across.", "The LO–TO splitting is from Born charges and ε∞ found by perturbation theory with PBEsol+U, on the crystal as relaxed in PBEsol+U, with a U of 3.9 eV on Mn, so the longitudinal modes and the highest frequency are less sure than the rest.", "The optical frequencies at Γ are without the shift of the longitudinal modes.", "The sums over the modes are given whether or not the crystal survives to each temperature, and leave out anharmonicity, thermal expansion and the spins' part.", "An instability between the calculated wavevectors could be missed, as could a weak one to a uniform strain.", "The Debye temperature is that of a Debye spectrum with the same mean frequency, and can lie far from the usual one, which rests on the sound waves.", "The dispersion's lines are in the reciprocal axes of the conventional cell, and run from Γ up to the wave that doubles the primitive cell. A point with * is interpolated, which is least sure for the lowest branches, and can make a real mode imaginary. At ζ = 0 the longitudinal modes have their shift for that direction. Only the lowest and the highest modes are listed, and … stands for the rest.", "Wavevectors q are in the reciprocal axes of the conventional cell.", "The remaining notes are on the crystal's structure and ground state.", "In our tests on oxides of divalent Mn or Ni, the gap in r²SCAN with a U was mostly too narrow, by up to 1.8 eV.", "r²SCAN+U can choose the wrong magnetic order, or give one to a crystal that really has none."], "structure": {"cell": {"a": 8.148, "b": 7.937, "c": 9.979, "beta": 119.12}, "sites": [["Mn", "2a", 0, 0, 0], ["B", "4e", 0.2792, 0.025, 0.6395], ["S", "4e", 0.0415, 0.5866, 0.8552], ["S", "4e", 0.4384, 0.1696, 0.1509], ["O", "4e", 0.0411, 0.744, 0.9264], ["O", "4e", 0.0671, 0.5965, 0.723], ["O", "4e", 0.1395, 0.512, 0.1907], ["O", "4e", 0.1935, 0.0311, 0.4698], ["O", "4e", 0.2928, 0.042, 0.0824], ["O", "4e", 0.3589, 0.1869, 0.7051], ["O", "4e", 0.4144, 0.6103, 0.1889], ["O", "4e", 0.4798, 0.7262, 0.4381]], "relaxed_in": "r²SCAN+U (U = 1.7 eV on Mn)", "starting_structure": "a calculated one from the Open Quantum Materials Database"}, "values": {"has_imaginary_modes": false, "highest_frequency_cm-1": 1408, "optical_frequencies_at_gamma_cm-1": [54, 60, 62, 70, 71, 72, 78, 89, 91, 100, 106, 109, 117, 118, 123, 128, 131, 139, 151, 153, 155, 158, 159, 165, 169, 173, 180, 185, 199, 203, 204, 212, 217, 239, 240, 240, 242, 247, 270, 283, 288, 290, 294, 296, 298, 340, 347, 353, 360, 390, 391, 422, 425, 432, 437, 439, 441, 445, 451, 462, 468, 480, 483, 488, 491, 524, 534, 541, 547, 549, 560, 560, 564, 565, 571, 572, 582, 586, 597, 600, 611, 615, 627, 629, 633, 639, 683, 688, 708, 711, 719, 840, 843, 861, 874, 882, 885, 889, 898, 901, 914, 924, 925, 957, 966, 973, 982, 990, 992, 992, 1014, 1022, 1033, 1106, 1108, 1116, 1125, 1146, 1155, 1175, 1186, 1198, 1201, 1203, 1219, 1228, 1232, 1308, 1323, 1327, 1358, 1363, 1368, 1372, 1397], "highest_longitudinal_frequency_at_gamma_cm-1": 1406, "frequencies_at_zone_boundary_cm-1": {"q = (1/2, 0, 0)": [34, 40, 43, 47, 54, 56, 71, 74, 76, 84, 95, 99, 100, 106, 107, 114, 117, 126, 130, 131, 141, 145, 146, 152, 152, 161, 164, 168, 170, 180, 180, 196, 209, 209, 214, 218, 236, 237, 246, 246, 250, 273, 282, 284, 290, 291, 294, 296, 338, 349, 355, 361, 388, 389, 422, 424, 434, 438, 441, 443, 450, 451, 459, 467, 481, 483, 488, 491, 523, 530, 546, 547, 549, 562, 566, 568, 571, 575, 577, 580, 586, 600, 601, 616, 626, 627, 628, 637, 643, 682, 684, 708, 713, 713, 840, 841, 865, 874, 882, 888, 893, 899, 901, 912, 925, 925, 956, 981, 984, 990, 992, 1017, 1017, 1027, 1032, 1041, 1102, 1115, 1121, 1147, 1152, 1158, 1175, 1194, 1198, 1201, 1210, 1212, 1225, 1231, 1308, 1324, 1326, 1352, 1363, 1379, 1386, 1401], "q = (1/2, 1/2, 0)": [39, 39, 57, 57, 69, 69, 74, 74, 90, 90, 97, 97, 104, 104, 106, 106, 114, 114, 128, 128, 143, 143, 148, 148, 153, 153, 167, 167, 179, 179, 197, 197, 206, 206, 214, 214, 237, 237, 251, 251, 255, 255, 288, 288, 289, 289, 292, 292, 338, 338, 373, 373, 384, 384, 421, 421, 433, 433, 439, 439, 448, 448, 465, 465, 482, 482, 489, 489, 532, 532, 540, 540, 558, 558, 562, 562, 578, 578, 580, 580, 592, 592, 597, 597, 630, 630, 636, 636, 666, 666, 697, 697, 714, 714, 840, 840, 874, 874, 884, 884, 890, 890, 905, 905, 948, 948, 961, 961, 973, 973, 984, 984, 1022, 1022, 1059, 1059, 1084, 1084, 1138, 1138, 1162, 1162, 1186, 1186, 1199, 1199, 1214, 1214, 1229, 1229, 1318, 1318, 1345, 1345, 1367, 1367, 1393, 1393], "q = (1/2, 0, 1/2)": [39, 39, 53, 53, 63, 63, 74, 74, 84, 84, 89, 89, 98, 98, 116, 116, 119, 119, 127, 127, 136, 136, 144, 144, 155, 155, 163, 163, 175, 175, 188, 188, 219, 219, 222, 222, 238, 238, 244, 244, 261, 261, 287, 287, 291, 291, 297, 297, 344, 344, 358, 358, 390, 390, 426, 426, 435, 435, 439, 439, 445, 445, 462, 462, 486, 486, 491, 491, 533, 533, 544, 544, 550, 550, 562, 562, 571, 571, 581, 581, 596, 596, 606, 606, 622, 622, 634, 634, 656, 656, 705, 705, 713, 713, 841, 841, 874, 874, 887, 887, 891, 891, 923, 923, 926, 926, 944, 944, 985, 985, 991, 991, 1025, 1025, 1038, 1038, 1107, 1107, 1124, 1124, 1148, 1148, 1185, 1185, 1205, 1205, 1208, 1208, 1228, 1228, 1316, 1316, 1344, 1344, 1368, 1368, 1406, 1406], "q = (0, 1/2, 0)": [42, 42, 52, 52, 61, 61, 67, 67, 77, 77, 101, 101, 102, 102, 107, 107, 127, 127, 129, 129, 141, 141, 153, 153, 154, 154, 165, 165, 182, 182, 197, 197, 208, 208, 211, 211, 237, 237, 246, 246, 256, 256, 286, 286, 291, 291, 296, 296, 342, 342, 373, 373, 383, 383, 420, 420, 434, 434, 439, 439, 444, 444, 465, 465, 484, 484, 489, 489, 533, 533, 536, 536, 558, 558, 562, 562, 575, 575, 579, 579, 590, 590, 593, 593, 627, 627, 642, 642, 662, 662, 703, 703, 715, 715, 841, 841, 870, 870, 881, 881, 889, 889, 908, 908, 944, 944, 962, 962, 982, 982, 987, 987, 1020, 1020, 1053, 1053, 1081, 1081, 1131, 1131, 1166, 1166, 1186, 1186, 1194, 1194, 1219, 1219, 1233, 1233, 1318, 1318, 1349, 1349, 1369, 1369, 1389, 1389], "q = (1/2, 1/2, 1/2)": [45, 45, 55, 55, 64, 64, 68, 68, 76, 76, 92, 92, 95, 95, 114, 114, 126, 126, 138, 138, 140, 140, 145, 145, 157, 157, 157, 157, 174, 174, 194, 194, 214, 214, 223, 223, 236, 236, 247, 247, 262, 262, 280, 280, 292, 292, 294, 294, 342, 342, 375, 375, 382, 382, 424, 424, 428, 428, 439, 439, 452, 452, 462, 462, 479, 479, 492, 492, 532, 532, 543, 543, 552, 552, 567, 567, 570, 570, 583, 583, 586, 586, 610, 610, 615, 615, 640, 640, 669, 669, 698, 698, 714, 714, 841, 841, 873, 873, 880, 880, 889, 889, 908, 908, 944, 944, 964, 964, 973, 973, 985, 985, 1018, 1018, 1063, 1063, 1075, 1075, 1136, 1136, 1164, 1164, 1191, 1191, 1192, 1192, 1211, 1211, 1227, 1227, 1327, 1327, 1340, 1340, 1366, 1366, 1398, 1398], "q = (0, 0, 1/2)": [46, 46, 59, 59, 64, 64, 72, 72, 86, 86, 97, 97, 104, 104, 109, 109, 117, 117, 123, 123, 137, 137, 144, 144, 155, 155, 169, 169, 174, 174, 188, 188, 218, 218, 221, 221, 239, 239, 242, 242, 263, 263, 284, 284, 288, 288, 295, 295, 345, 345, 360, 360, 390, 390, 426, 426, 432, 432, 441, 441, 449, 449, 467, 467, 484, 484, 490, 490, 536, 536, 543, 543, 549, 549, 563, 563, 570, 570, 581, 581, 591, 591, 602, 602, 626, 626, 633, 633, 657, 657, 702, 702, 714, 714, 841, 841, 873, 873, 886, 886, 894, 894, 924, 924, 928, 928, 944, 944, 987, 987, 990, 990, 1017, 1017, 1039, 1039, 1111, 1111, 1134, 1134, 1151, 1151, 1178, 1178, 1199, 1199, 1216, 1216, 1230, 1230, 1316, 1316, 1358, 1358, 1373, 1373, 1384, 1384], "q = (0, 1/2, 1/2)": [56, 56, 64, 64, 65, 65, 70, 70, 81, 81, 84, 84, 103, 103, 110, 110, 121, 121, 136, 136, 144, 144, 145, 145, 158, 158, 159, 159, 176, 176, 193, 193, 214, 214, 222, 222, 233, 233, 246, 246, 262, 262, 279, 279, 290, 290, 292, 292, 342, 342, 375, 375, 383, 383, 423, 423, 429, 429, 441, 441, 452, 452, 463, 463, 482, 482, 488, 488, 534, 534, 543, 543, 554, 554, 565, 565, 569, 569, 583, 583, 587, 587, 610, 610, 611, 611, 639, 639, 665, 665, 701, 701, 714, 714, 841, 841, 872, 872, 876, 876, 893, 893, 909, 909, 943, 943, 965, 965, 978, 978, 987, 987, 1018, 1018, 1052, 1052, 1088, 1088, 1132, 1132, 1164, 1164, 1189, 1189, 1189, 1189, 1217, 1217, 1231, 1231, 1326, 1326, 1349, 1349, 1376, 1376, 1380, 1380]}, "dispersion_cm-1": {"(ζ, 0, 0)": {"ζ = 0": [0, 0, 0, 54, 60, 62, 70, 71, 72, 78, 89, 91, 101, 106, 109, 117, 118, "…", 1358, 1363, 1372, 1384, 1397], "ζ = 1/4*": [24, 37, 49, 54, 57, 60, 67, 71, 86, 94, 95, 99, 100, 102, 105, "…", 1355, 1363, 1375, 1385, 1400], "ζ = 1/2": [34, 40, 43, 47, 54, 56, 71, 74, 76, 84, 95, 99, 100, 106, 107, "…", 1352, 1363, 1379, 1386, 1401]}, "(0, ζ, 0)": {"ζ = 0": [0, 0, 0, 54, 60, 62, 70, 71, 72, 79, 89, 91, 100, 106, 109, 117, 118, "…", 1358, 1363, 1368, 1383, 1397], "ζ = 1/4*": [23, 33, 49, 55, 56, 63, 68, 69, 72, 79, 85, 94, 101, 106, 110, "…", 1354, 1365, 1369, 1384, 1394], "ζ = 1/2": [42, 42, 52, 52, 61, 61, 67, 67, 77, 77, 101, 101, 102, 102, 107, 107, 127, 127, 129, 129, 141, 141, 153, 153, 154, 154, 165, 165, 182, 182, "…", 1233, 1233, 1318, 1318, 1349, 1349, 1369, 1369, 1389, 1389]}, "(0, 0, ζ)": {"ζ = 0": [0, 0, 0, 54, 60, 62, 70, 71, 72, 78, 89, 91, 101, 106, 112, 117, 118, "…", 1360, 1363, 1372, 1375, 1397], "ζ = 1/4*": [26, 36, 52, 58, 59, 63, 67, 69, 79, 84, 90, 94, 101, 103, 112, "…", 1358, 1371, 1372, 1376, 1394], "ζ = 1/2": [46, 46, 59, 59, 64, 64, 72, 72, 86, 86, 97, 97, 104, 104, 109, 109, 117, 117, 123, 123, 137, 137, 144, 144, 155, 155, 169, 169, 174, 174, "…", 1230, 1230, 1316, 1316, 1357, 1357, 1373, 1373, 1384, 1384]}}, "density_of_states": {"bin_width_cm-1": 100, "percent_of_modes": [9, 14, 12, 4, 10, 11, 6, 2, 6, 7, 4, 6, 3, 6, 0]}, "mean_frequency_cm-1": 580, "mean_frequency_by_element_cm-1": {"Mn": 173, "B": 828, "S": 692, "O": 546}, "debye_temperature_of_the_mean_frequency_K": 1112, "widest_gap_cm-1": 120, "branch_groups": [{"branches": 36, "range_cm-1": [0, 226], "kinetic_energy_percent": {"O": 69, "S": 15, "Mn": 14}}, {"branches": 12, "range_cm-1": [233, 302], "kinetic_energy_percent": {"O": 83, "S": 11}}, {"branches": 6, "range_cm-1": [338, 391], "kinetic_energy_percent": {"O": 79, "S": 16}}, {"branches": 8, "range_cm-1": [420, 452], "kinetic_energy_percent": {"O": 92}}, {"branches": 2, "range_cm-1": [459, 468], "kinetic_energy_percent": {"O": 86}}, {"branches": 4, "range_cm-1": [479, 493], "kinetic_energy_percent": {"O": 89}}, {"branches": 26, "range_cm-1": [523, 719], "kinetic_energy_percent": {"O": 71, "S": 23}}, {"branches": 2, "range_cm-1": [839, 843], "kinetic_energy_percent": {"O": 61, "B": 38}}, {"branches": 34, "range_cm-1": [861, 1233], "kinetic_energy_percent": {"O": 58, "B": 23, "S": 18}}, {"branches": 8, "range_cm-1": [1308, 1408], "kinetic_energy_percent": {"O": 55, "S": 44}}], "zero_point_energy_meV_per_atom": 107.8, "vibrational_free_energy_meV_per_atom": {"50 K": 108, "100 K": 106, "200 K": 98, "298 K": 85, "600 K": 17, "1000 K": -122}, "vibrational_entropy_J_per_K_mol_atoms": {"50 K": 1.6, "100 K": 4.5, "200 K": 10.3, "298 K": 15.3, "600 K": 27.6, "1000 K": 38.8}, "isochoric_heat_capacity_J_per_K_mol_atoms": {"50 K": 2.8, "100 K": 6.0, "200 K": 10.8, "298 K": 14.4, "600 K": 20.5, "1000 K": 23.0}, "isochoric_specific_heat_at_298_K_J_per_g_K": 0.72, "mean_on_site_force_constant_N_per_m": {"Mn": 123, "B": 486, "S": 1282, "O": 420}, "rms_displacement_along_one_axis_at_298_K_Å": {"Mn": 0.104, "B": 0.103, "S": 0.099, "O": 0.134}, "rms_displacement_along_one_axis_at_0_K_Å": {"Mn": 0.048, "B": 0.054, "S": 0.044, "O": 0.065}, "rms_displacement_by_axis_at_298_K_Å": {"Mn": {"a": 0.113, "b": 0.106, "c": 0.1}, "B": {"a": 0.108, "b": 0.098, "c": 0.12}, "S": {"a": 0.102, "b": 0.104, "c": 0.101}, "O": {"a": 0.136, "b": 0.135, "c": 0.137}}}, "ground_state": {"method": "r²SCAN+U", "program": "dft", "energy_above_hull_meV_per_atom": 0, "magnetic_order": "antiferromagnetic"}, "notes_on_the_results": {"notes": ["The zone's boundary is listed only where a wave doubles the cell. The softest mode there has 81% of its kinetic energy on O and 16% on S. O moves furthest.", "The forces are those of its calculated antiferromagnetic order at 0 K."]}, "run_times": {"this_property": ["r²SCAN+U single point, 321 runs (spin-polarised): from 33 s (46 atoms, 32 k-points) to 5.3 min (92 atoms, 16 k-points) on 16 vCPUs, summing to 9.7 h.", "PBEsol+U single point, 2 runs (46 atoms, spin-polarised): 11 s (3×3×3 k-mesh) and 89 s (72 k-points) on 16 vCPUs.", "PBEsol+U relaxation (46 atoms, 3×3×3 k-mesh, spin-polarised, 9 steps): 1.8 min on 16 vCPUs (Intel Xeon).", "PBEsol+U single point with band energies, 2 runs (46 atoms, 72 k-points, spin-polarised): 49 s (bands at 81 k-points) and 92 s (bands at 29 k-points) on 16 vCPUs.", "PBEsol+U DFPT permittivity and Born charges with their ground state (46 atoms, 3×3×3 k-mesh, further k-points of its own for the field's response, spin-polarised): 2.5 min on 16 vCPUs (Intel Xeon).", "phonopy, phonon spectrum and thermal properties from given force constants (46 atoms): 12 s on 4 vCPUs (AMD EPYC).", "phonopy, phonon density of states from given force constants (46 atoms): 5 s on 4 vCPUs (AMD EPYC).", "phonopy, phonon dispersion from given force constants (46 atoms): 2 s on 4 vCPUs (AMD EPYC).", "Together these used 157 vCPU-hours."]}}